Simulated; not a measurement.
{"formula": "YAu6In2", "space_group": "C2/m", "property": "Mössbauer parameters", "of": {"nucleus": "197Au"}, "method": {"name": "r²SCAN", "program": "dft", "known_error": "Those of linear gold(I) were 11 to 38% too small, and those of square-planar gold(III) up to 1.9 mm/s off, most of all where the measured one is near zero."}, "notes": ["Spin–orbit coupling is left out, which can move the gradients at and beside Au and In. In our tests it moved some heavy elements' by next to nothing, and Bi's in Bi₂Se₃ by over half.", "The line was fitted to shifts from −1.47 to +2.45 mm/s, so one outside that range may be further off."], "structure": {"cell": {"a": 5.215, "b": 15.314, "c": 5.109, "beta": 119.95}, "sites": [["Y", "2a", 0, 0, 0], ["Au", "4i", 0.3405, 0, 0.6718], ["Au", "8j", 0.1638, 0.3307, 0.8294], ["In", "4h", 0, 0.1603, 0.5]], "relaxed_in": "r²SCAN", "starting_structure": "a calculated one from the Alexandria database"}, "values": {"sites": {"Au1": {"isomer_shift_mm_per_s": null, "quadrupole_splitting_mm_per_s": -1.07, "Vzz_1e21_V_per_m2": -10.0, "asymmetry": 0.03, "Vzz_axis": "along its bonds to Au and Y"}, "Au2": {"isomer_shift_mm_per_s": null, "quadrupole_splitting_mm_per_s": 1.33, "Vzz_1e21_V_per_m2": 11.5, "asymmetry": 0.78, "Vzz_axis": "towards a neighbouring Y"}}}, "ground_state": {"method": "r²SCAN", "program": "dft", "energy_above_hull_meV_per_atom": 70, "magnetic_order": "none"}, "notes_on_the_results": {"notes": ["The parameters are for atoms at rest. Velocities are for the γ ray of 77.3 keV. The splitting has the sign of eQVzz, for the ground level's tabulated quadrupole moment Q of +547 mb (Stone, IAEA, INDC(NDS)-0833, 2021). A site's number counts its element's sites in the structure's order.", "At Au1 the isomer shift comes out as +3.64 mm/s.", "At Au2 the isomer shift comes out as +1.78 mm/s.", "By Löwdin's projections in the DFT code, Au1's d orbitals hold 9.65 electrons, and dxy + dx²−y² − (dxz + dyz)/2 − dz² is +0.03, with z along the axis of Vzz; Au2's d orbitals hold 9.70 electrons, and dxy + dx²−y² − (dxz + dyz)/2 − dz² is +0.02, with z along the axis of Vzz. These counts move charge from anions to cations, so they compare only between sites with like neighbours, and to about 0.03 electron. A positive imbalance makes Vzz more positive, but uneven p orbitals, which aren't counted, often outweigh it.", "The isomer shift is against a source in Pt, from the density at the nucleus by a straight line that is fitted to the measured shifts of 12 sites. It misses those by nearly a fifth of their range, so the shift isn't given as a value."]}, "run_times": {"this_property": ["r²SCAN single point with electric field gradients (9 atoms, 2,304 k-points): 76 s on 16 vCPUs (Intel Xeon).", "r²SCAN single point with electric field gradients on a coarser k-mesh as a check (9 atoms, 1,080 k-points): 87 s on 4 vCPUs (Intel Xeon).", "r²SCAN single point (9 atoms, 480 k-points): 33 s on 16 vCPUs (Intel Xeon).", "Together these used 35 vCPU-minutes."]}}